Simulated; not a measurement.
{"formula": "Y2ScN3", "space_group": "Immm", "property": "spin–orbit splittings at the band edges", "method": {"name": "r²SCAN with spin–orbit coupling", "program": "dft", "known_error": "In our tests on 11 semiconductors with no atom heavier than tellurium, r²SCAN's split-off energies were typically 5% under the measured ones (in Carrier and Wei, arXiv:cond-mat/0403409), while its gaps are usually too narrow, and its spin splittings have had only one test against measurement (Sakano et al., arXiv:1205.3005)."}, "notes": ["The bands, and so the gap, were made self-consistent with spin–orbit coupling, with no atom moved.", "The crystal has an inversion, which with time reversal keeps every level twofold, so no band's spins are split.", "Coordinates of k are in the reciprocal axes of the conventional cell."], "caution": "The crystal's structure or ground state is in some doubt; see the notes after the results.", "values": {"r²SCAN_gap_without_the_coupling_eV": 0.5, "r²SCAN_gap_with_the_coupling_eV": 0.48, "valence_top_at": "Γ", "conduction_bottom_at": "zone-boundary point k = (0.5, 0, 0.5)", "valence_spin_splitting_meV": 0, "valence_spin_splitting_coefficient_α_eV_Å": 0, "conduction_spin_splitting_meV": 0, "conduction_spin_splitting_coefficient_α_eV_Å": 0}, "structure": {"cell": {"a": 3.366, "b": 4.789, "c": 10.121}, "sites": [["Y", "4i", 0, 0, 0.3346], ["Sc", "2a", 0, 0, 0], ["N", "2d", 0.5, 0, 0.5], ["N", "4j", 0.5, 0, 0.1577]], "relaxed_in": "r²SCAN", "starting_structure": "a calculated one from the Alexandria database"}, "ground_state": {"method": "r²SCAN", "program": "dft", "energy_above_hull_meV_per_atom": 59, "magnetic_order": "none"}, "notes_on_the_results": {"notes": ["Without the coupling, the valence edge at Γ has three levels within 26 meV. With it, the second pair of levels there lies 15 meV lower than the first, and the third 59 meV lower. The closest fit to one threefold level has a split-off energy of 48 meV. That doesn't count as a value, since unrelated levels can fit so small an energy by chance.", "Without the coupling, the conduction edge isn't a threefold level that lies clear of the other bands, so it gets no split-off energy.", "The remaining notes are on the crystal's structure and ground state.", "In r²SCAN, a gap as narrow as this crystal's is often half the real one, or less."]}, "run_times": {"this_property": ["r²SCAN+SOC single point with band energies (6 atoms, 200 k-points, with a search for the band edges over many further k-points): 8 s on 16 vCPUs (AMD EPYC)."]}}